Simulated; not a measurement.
{"title": "A matched pair for the selective deposition of HfO₂: HfCl₄, with AcOH as the inhibitor, on Co(0001) and on SiO₂", "precursor": "HfCl₄ [hafnium tetrachloride]", "inhibitor": "AcOH [acetic acid]", "co-reactant": "H₂O [water]", "series": ["Selective deposition: HfCl₄ [hafnium tetrachloride], after AcOH [acetic acid], on two surfaces. The first is each member in turn, and the second is amorphous SiO₂ with 4.1 OH per nm²", "Selective deposition: each precursor, after AcOH [acetic acid], on two surfaces. The first is bare Co(0001), and the second is amorphous SiO₂ with 4.1 OH per nm²", "Selective deposition: HfCl₄ [hafnium tetrachloride], after each inhibitor, on two surfaces. The first is bare Co(0001), and the second is amorphous SiO₂ with 4.1 OH per nm²"], "method": "Plane-wave PAW DFT, on periodic slabs. Learned potentials quenched any glass and proposed the poses and paths, and r²SCAN+rVV10 refined the lowest, so it gives the structures, bond lengths and charges. The other functionals' energies are single points on those structures, with hybrids only where the slab has a gap. A lower pose or path may exist, and only a few sorts of first reaction were searched. On a layer those were up to three sorts at what is left of the surface, and one attack on the inhibitor.", "known_errors": "Such calculations failed our test of whether they predict a measured selectivity. A kinetic rule, which we fixed beforehand, turned their energies into a call of growth on one surface, on the other, or with no selectivity. It was right for 22 of 50 published cases (44%), where always saying “no selectivity” is right for 25. Of the 25 selective cases it got 6 and had 3 backwards, and it called 9 of the other 25 selective. Where all the functionals agreed it was right for 19 of 38. On 24 further cases it got 11, as does that same guess. This tests the slabs, the energies and that rule together, and says nothing of any one energy's accuracy. The simpler comparisons of rates that are given here weren't tested themselves, and neither they nor the methods' agreement should be read as a forecast of whether or where a film grows. Each surface is one small, ideal patch, which is taken to stay as it is. A rate is that of the most reactive site that was found, however scarce, so a face with few such sites can seem as reactive as one with many. Steps, grain boundaries, dirt, later reactions, the precursor's decomposition in the gas and the growth of nuclei are left out, so a ratio of first steps' rates isn't a film's selectivity. This method's transition states missed our check against measurements: r²SCAN+rVV10 put 18 of 19, mostly of small molecules on silicon and metals, lower against the gas than experiments do, and was off by 0.38 eV on average (76% of their mean size, or 3.7 decades in a rate at 250 °C), and rev-vdW-DF2 by 0.30 eV (59%). A second check judged r²SCAN+rVV10's mean errors by pass marks that we fixed beforehand. Its measurements are mostly of small molecules, and its desorptions mostly of weakly bound ones, near 200 K. The 55 free-energy barriers to desorption from metals were 22% off, mostly too high, which passes, but is no better than guessing one value for all (rev-vdW-DF2 was 30% off, mostly too low, and misses). Without Au and Ag r²SCAN+rVV10's error is 32%, which would miss. The 31 on bare oxides and graphite were 18% off, which passes (rev-vdW-DF2 was 29% off, and misses). The 20 prefactors of desorption were 1.5 decades off, mostly too high, which only just passes, but is no better than guessing one value for all. The 16 free-energy barriers to a first reaction on metals were 26% off, mostly too low, which misses (rev-vdW-DF2 was 26% off, mostly too low, and misses). The 14 free-energy barriers to a layer's decomposition on metals were 51% off, mostly too high, which misses, and is no better than guessing one value for all (rev-vdW-DF2 was 50% off, and misses). The worst was four times too high, in a perfect layer that left its fragments no free site, and 3 more layers gave no value. The 10 chances that a precursor reacts at a collision were 4.2 decades off, too high in 8, which misses, and is no better than guessing one value for all (rev-vdW-DF2 was 4.0 decades off, too high in 8, and misses). About half of those references are our estimates from the dose that saturates a face, whereas the calculation is for its best site. The 12 chances that H₂ or CH₄ reacts at a collision with a metal were 1.6 decades off, too high in 12, which passes (rev-vdW-DF2 was 1.0 decades off, too high in 10, and passes). The 43 full layers' densities were 27% off, which misses. On metals the outcome was right for 42 of 43 molecules that react on heating, and 18 of 27 that leave whole, which misses. Another 5 of its slowest cases hadn't ended. No rate was checked for a precursor of Mo, Ru or Hf, on a native oxide, or for any precursor on a layer. The SiO₂ slab isn't in its lowest form. The values here count from the slab as it was prepared, unless they say otherwise.", "definitions": "Energies are electronic ones, in eV, with no zero-point term. A binding energy, a top and a reaction energy count from the surface and the molecule apart, and are negative where they lie lower. A reaction's top is its highest saddle, or what stands in for one, and its products may lie higher still. Its barrier is that top above the whole molecule's bound state, as it's given. No barrier was searched between that state and the gas or a path's start, so the desorption barrier is taken as the binding's size. A reaction's values are those of the site where its path was followed, and its product may lie lower at another. A table of the fastest reaction's rates takes each method's own fastest at each temperature. But on a layer each reaction's way in from the gas was followed too, and gives the top where it's the harder step. A layer's loss counts from the intact layer, with any co-reactant apart. It's that of one of the better-held molecules, so a weaker one may go sooner, and the last ones later. A method that has no value for it is given r²SCAN+rVV10's in the fates. Those and the uptakes are a freshly dosed layer's, before any co-reactant. A star marks what is bound to the surface, and ·H a molecule or ligand that has taken up a hydrogen.", "rates": {"about": "Rates are by transition-state theory, from each named method's energies on r²SCAN+rVV10's structures, with a value for each temperature. The spread is the range of the methods' logarithms. rev-vdW-DF2 and optB88-vdW are close kin, so their agreement shows little. Gases are ideal, with their translation, rigid rotation, symmetry number and spin. Calculated vibrations are r²SCAN+rVV10's harmonic ones, of the whole molecule and of the surface's light atoms that it engages. A small imaginary one counts as real, and any under 50 cm⁻¹ is raised to that. Vibrations from the clean face are r²SCAN+rVV10's harmonic ones for the same sort of state without the inhibitor, so they leave out any entropy that crowding takes. Estimated vibrations come from a rule of ours, which turns a gas's rigid motions into soft vibrations and is fitted to calculated ones, so their prefactors are only typical ones. On 919 calculated states, most of them outside that fit, it misses the free energy's thermal part by 12% on average (about 13-fold in a rate at 280 °C), and by far more with bulky ligands, so it's shifted to match a like calculated state where there is one. Every site is taken to cover 0.2 nm², to match the calculated one, to ignore its neighbours and to trap each molecule that strikes it while it's empty. Desorption follows from that by detailed balance. “At once” marks a constant over kT/h, about 10¹³ s⁻¹, where this theory fails and no spread is given. A reaction's rate is how fast an unreacted site is converted for good, if that were its only reaction. A product can fall back until its by-product leaves, or until a further step uses it up, which is assumed to take a second. Only the time that a site spends unreacted is counted, so a rate can exceed that step's. A layer's group that leaves as a molecule counts as lost only once it's in the gas. An H atom that splits off an arriving molecule on a metal is assumed not to return. The rate includes the wait for a molecule, so it can't exceed the collisions, and methods that all reach that limit may still differ on the barrier. Tunnelling, other conformers and a weakly bound molecule's free gliding are left out, so the spread isn't the whole error. These are single steps on an ideal face, and not rates of growth.", "celsius": [150, 250, 350], "pressures_Pa": {"precursor": 10, "inhibitor": 100, "co-reactant": 100}}, "surfaces": {"Co(0001)": {"is": "bare Co(0001)", "work_function_eV": {"r²SCAN+rVV10": 5.11}}, "SiO₂": {"is": "amorphous SiO₂ with 4.1 OH per nm²", "note": "This is one patch of 1.5 nm² of one glass, whose sites differ from each other and from other patches'. It has strained small rings, and hollows about 5 Å deep.", "slab's_band_edges_from_the_vacuum_eV": {"r²SCAN+rVV10": {"highest_filled": -8.15, "lowest_empty": -1.93}, "HSE06-D3(BJ)": {"highest_filled": -9.09, "lowest_empty": -1.75}}}}, "precursor_on_the_clean_surfaces": {"Co(0001)": {"cell": "0.84 nm², 64 atoms before the gas, 3×3 k-points and 510 eV", "whole_molecule": {"held_by": "7 bonds between its Hf and the face's Co and 6 bonds between its Cl and the face's Co", "shortest_distances_Å": {"its Hf to the face's Co": 2.31, "its Cl to the face's Co": 2.52}, "its_most_stretched_bond": "Hf–Cl, by 11%", "bader_charge_of_the_bound_molecule_e": -0.55, "binding_energy_eV": {"r²SCAN+rVV10": -2.2, "rev-vdW-DF2": -1.86, "optB88-vdW": -1.86, "spread": "0.34 eV (15%)"}, "vibrations": "calculated", "desorption": {"log10_prefactor_per_second_at_250_C": 16.7, "log10_rate_constant_per_second": {"r²SCAN+rVV10": [-8.2, -3.4, -0.2], "rev-vdW-DF2": [-4.2, -0.2, 2.5], "optB88-vdW": [-4.2, -0.1, 2.5], "spread": [4.0, 3.3, 2.7]}}}, "fastest_reaction_by_r²SCAN+rVV10_at_250_C": {"equation": "HfCl₄ → HfCl₃* + Cl*", "doubts": ["Some of these results are doubtful; see the notes after them."], "sort": "scission of its Hf–Cl bond", "lengths_at_its_top_Å": {"Hf–Cl, parting": 2.64}, "bader_charge_of_the_gas's_atoms_at_its_end_e": -0.39, "reaction_energy_eV": {"r²SCAN+rVV10": -2.23, "rev-vdW-DF2": -1.85, "optB88-vdW": -1.87, "spread": "0.38 eV (17%)"}, "vibrations": "calculated", "log10_prefactor_per_second_at_250_C": 12.3, "notes_on_the_results": {"doubts": ["By r²SCAN+rVV10 at 250 °C its product mostly falls back, so its rate rests on the assumed further step, and would be higher if that is quicker, as when its parts move apart on the metal or one of them desorbs."]}}}, "SiO₂": {"cell": "1.45 nm², 101 atoms before the gas, 1×1 k-points and 540 eV", "whole_molecule": {"held_by": "2 bonds between its Hf and the face's O and 2 hydrogen bonds between its Cl and the face's H", "shortest_distances_Å": {"its Hf to the face's O": 2.32, "its Cl to the face's H": 2.36}, "its_most_stretched_bond": "Hf–Cl, by 6%", "bader_charge_of_the_bound_molecule_e": -0.04, "binding_energy_eV": {"r²SCAN+rVV10": -1.32, "rev-vdW-DF2": -1.03, "optB88-vdW": -1.28, "HSE06-D3(BJ)": -1.36, "ωB97M-V": -1.44, "spread": "0.41 eV (31%)"}, "vibrations": "calculated", "desorption": {"log10_prefactor_per_second_at_250_C": 17.4, "log10_rate_constant_per_second": {"r²SCAN+rVV10": [3.0, 5.7, 7.6], "rev-vdW-DF2": [6.4, 8.5, 9.9], "optB88-vdW": [3.5, 6.2, 8.0], "HSE06-D3(BJ)": [2.5, 5.4, 7.3], "ωB97M-V": [1.6, 4.6, 6.7], "spread": [4.8, 3.9, 3.2]}}}, "fastest_reaction_by_r²SCAN+rVV10_at_250_C": {"equation": "O–H* + HfCl₄ → O–HfCl₃* + HCl", "sort": "exchange of its Cl with the face's O–H", "lengths_at_its_top_Å": {"O–H, parting": 1.39, "H–Cl, forming": 1.43, "Hf–O, forming": 2.1}, "reaction_energy_with_the_by_product_in_the_gas_eV": {"r²SCAN+rVV10": -0.56, "rev-vdW-DF2": -0.43, "optB88-vdW": -0.59, "HSE06-D3(BJ)": -0.66, "ωB97M-V": -0.67, "spread": "0.24 eV (43%)"}, "desorption_barrier_of_the_by_product_eV": {"r²SCAN+rVV10": 0.5, "rev-vdW-DF2": 0.4, "optB88-vdW": 0.49, "HSE06-D3(BJ)": 0.43, "ωB97M-V": 0.49, "spread": "0.10 eV (20%)"}, "vibrations": "calculated", "log10_prefactor_per_second_at_250_C": 12.5}}}, "inhibitor_on_the_clean_surfaces": {"Co(0001)": {"cell": "0.84 nm², 64 atoms before the gas, 3×3 k-points and 540 eV", "whole_molecule": {"held_by": "1 bond between its O and the face's Co", "shortest_distances_Å": {"its O to the face's Co": 2.03}, "its_most_stretched_bond": "O–H, by 3%", "bader_charge_of_the_bound_molecule_e": -0.06, "binding_energy_eV": {"r²SCAN+rVV10": -0.87, "rev-vdW-DF2": -0.72, "optB88-vdW": -0.77, "spread": "0.15 eV (17%)"}, "vibrations": "calculated", "desorption": {"log10_prefactor_per_second_at_250_C": 16.5, "log10_rate_constant_per_second": {"r²SCAN+rVV10": [7.0, 8.9, 10.1], "rev-vdW-DF2": [8.8, 10.3, 11.3], "optB88-vdW": [8.2, 9.8, 10.9], "spread": [1.8, 1.4, 1.2]}}}, "fastest_reaction_by_r²SCAN+rVV10_at_250_C": {"equation": "AcOH → OAc* + H*, by O–H scission", "doubts": ["Some of these results are doubtful; see the notes after them."], "sort": "scission of its O–H bond", "lengths_at_its_top_Å": {"O–H, parting": 1.31}, "bader_charge_of_the_gas's_atoms_at_its_end_e": -1.03, "reaction_energy_eV": {"r²SCAN+rVV10": -1.79, "rev-vdW-DF2": -1.4, "optB88-vdW": -1.46, "spread": "0.39 eV (22%)"}, "vibrations": "calculated", "log10_prefactor_per_second_at_250_C": 12.6, "notes_on_the_results": {"doubts": ["Its reaction energy is that of a lower form of the product, to which no way was calculated."]}}, "other_reactions": [{"equation": "AcOH → C₂H₃O₂* + H*, by C–H scission", "doubts": ["Some of these results are doubtful; see the notes after them."], "r²SCAN+rVV10": {"reaction_energy_eV": -1.09}, "notes_on_the_results": {"doubts": ["Its reaction energy is that of a lower form of the product, to which no way was calculated."]}}]}, "SiO₂": {"cell": "1.45 nm², 101 atoms before the gas, 1×1 k-points and 540 eV", "whole_molecule": {"held_by": "2 hydrogen bonds between its O and the face's H and 1 hydrogen bond between its H and the face's O", "shortest_distances_Å": {"its O to the face's H": 1.74, "its H to the face's O": 1.82}, "bader_charge_of_the_bound_molecule_e": 0.03, "binding_energy_eV": {"r²SCAN+rVV10": -1.1, "rev-vdW-DF2": -1.05, "optB88-vdW": -1.18, "HSE06-D3(BJ)": -1.12, "ωB97M-V": -1.06, "spread": "0.13 eV (12%)"}, "vibrations": "calculated", "desorption": {"log10_prefactor_per_second_at_250_C": 17.8, "log10_rate_constant_per_second": {"r²SCAN+rVV10": [5.9, 8.2, 9.7], "rev-vdW-DF2": [6.5, 8.7, 10.1], "optB88-vdW": [4.9, 7.4, 9.0], "HSE06-D3(BJ)": [5.7, 8.0, 9.6], "ωB97M-V": [6.4, 8.6, 10.0], "spread": [1.6, 1.3, 1.1]}}}, "fastest_reaction_by_r²SCAN+rVV10_at_250_C": {"equation": "OH* + AcOH → OAc* + H₂O", "sort": "condensation of its O–H with the face's O–H group", "lengths_at_its_top_Å": {"O–H, parting": 1.17, "Si–O, parting": 1.78, "H–O, forming": 1.22, "Si–O, forming": 1.84}, "reaction_energy_with_the_by_product_in_the_gas_eV": {"r²SCAN+rVV10": 0.02, "rev-vdW-DF2": 0.08, "optB88-vdW": -0.01, "HSE06-D3(BJ)": 0.03, "ωB97M-V": -0.02, "spread": "0.10 eV"}, "the_same_with_the_product_settled_to_a_lower_form_which_the_rates_do_not_use_eV": {"r²SCAN+rVV10": -0.14, "rev-vdW-DF2": -0.14, "optB88-vdW": -0.2, "HSE06-D3(BJ)": -0.17, "ωB97M-V": -0.16, "spread": "0.06 eV (43%)"}, "desorption_barrier_of_the_by_product_eV": {"r²SCAN+rVV10": 0.55, "rev-vdW-DF2": 0.53, "optB88-vdW": 0.59, "HSE06-D3(BJ)": 0.54, "ωB97M-V": 0.48, "spread": "0.11 eV (20%)"}, "vibrations": "calculated", "log10_prefactor_per_second_at_250_C": 12.2}, "other_reactions": [{"equation": "AcOH → OAc* + H*, by O–H scission, opening one of the face's Si–O bonds", "doubts": ["Its top is the highest structure on the lowest way through all that DFT's search calculated, and may be no true saddle.", "Some of these results are doubtful; see the notes after them."], "r²SCAN+rVV10": {"reaction_energy_eV": -0.92}, "notes_on_the_results": {"doubts": ["At 250 °C its product mostly falls back.", "Its top has no imaginary vibration among the atoms that were moved, so it's very flat, or needs more of the face to move."]}}]}}, "inhibitor_layers": {"Co(0001)": {"form": "a layer of C₂H₃O₂ from AcOH, held by O–Co bonds (AcOH → C₂H₃O₂* + ½ H₂)", "molecules_in_the_cell": 10, "molecules_per_nm2": 6.8, "height_Å": 4.5, "bonds_to_the_face": {"O–Co": {"for_each_molecule": 2.7, "mean_Å": 2.07}}, "share_of_the_face_hidden_from_above": 0.98, "widest_opening_from_above_Å": 0.8, "widest_opening_with_one_missing_Å": 2.3, "energy_of_adding_the_first_eV": {"r²SCAN+rVV10": -1.2, "rev-vdW-DF2": -0.88, "optB88-vdW": -0.98, "spread": "0.32 eV (27%)"}, "loss_by_heat": {"equation": "C₂H₃O₂* → C₂H₃O* + O*", "doubts": ["An acid's layer on a metal may also decompose by C–H scission, which wasn't searched, and so may go far sooner than this.", "Some of these results are doubtful; see the notes after them."], "reaction_energy_eV": {"r²SCAN+rVV10": 1.1, "rev-vdW-DF2": 0.98, "optB88-vdW": 1.02, "spread": "0.12 eV (11%)"}, "vibrations": "calculated and estimated", "log10_rate_of_crossing_its_top_per_molecule_per_second": {"r²SCAN+rVV10": [-1.2, 1.5, 3.4], "rev-vdW-DF2": [1.4, 3.6, 5.2], "optB88-vdW": [0.6, 3.0, 4.7], "spread": [2.6, 2.1, 1.8]}, "notes_on_the_results": {"doubts": ["By r²SCAN+rVV10 at 250 °C its product mostly falls back, so its rate of crossing is an upper limit on its decomposing by this path.", "In C₂H₃O₂* → C₂H₃O* + O* nothing was followed to the gas. Its products lie where the path ended, which may be far above their lowest places. So the molecule may decompose nearly as fast as it crosses that top."]}}, "loss_by_H₂O": {"equation": "C₂H₃O₂* + H₂O → AcOH + OH*", "doubts": ["An estimate of a top's vibrations is raised by 0.13 eV at 500 K, which is the median excess of the calculated ones in like losses.", "Some of these results are doubtful; see the notes after them."], "reaction_energy_with_the_by_product_in_the_gas_eV": {"r²SCAN+rVV10": 0.43, "rev-vdW-DF2": 0.03, "optB88-vdW": 0.16, "spread": "0.40 eV (93%)"}, "vibrations": "calculated and estimated", "log10_rate_per_molecule_per_second": {"r²SCAN+rVV10": [1.6, 1.8, 2.0], "rev-vdW-DF2": [1.6, 1.8, 2.0], "optB88-vdW": [1.9, 2.0, 2.2], "spread": [0.3, 0.2, 0.2]}, "notes_on_the_results": {"doubts": ["A constrained structure stands in for its transition state, so its rate is rough."]}}}, "SiO₂": {"form": "a layer of C₂H₃O₂ from AcOH, held by O–Si bonds, in place of some of the face's OH (AcOH + OH* → C₂H₃O₂* + H₂O)", "molecules_in_the_cell": 5, "molecules_per_nm2": 3.4, "height_Å": 2.2, "bonds_to_the_face": {"O–Si": {"for_each_molecule": 1.0, "mean_Å": 1.65}}, "hydrogen_bonds": {"the face's O–H to its O": {"for_each_molecule": 0.2, "mean_Å": 1.73}}, "share_of_the_face_hidden_from_above": 0.6, "widest_opening_from_above_Å": 4.5, "widest_opening_with_one_missing_Å": 7.0, "face's_protons_left_in_the_cell": {"O–H": 1}, "energy_of_adding_the_first_eV": {"r²SCAN+rVV10": -0.14, "rev-vdW-DF2": -0.14, "optB88-vdW": -0.2, "HSE06-D3(BJ)": -0.17, "ωB97M-V": -0.16, "spread": "0.06 eV (43%)"}, "loss_by_heat": {"equation": "C₂H₃O₂* + H* → AcOH", "doubts": ["Some of these results are doubtful; see the notes after them."], "reaction_energy_with_the_by_product_in_the_gas_eV": {"r²SCAN+rVV10": 1.58, "rev-vdW-DF2": 1.35, "optB88-vdW": 1.54, "HSE06-D3(BJ)": 1.57, "ωB97M-V": 1.6, "spread": "0.25 eV (16%)"}, "vibrations": "calculated", "log10_rate_per_molecule_per_second": {"r²SCAN+rVV10": [0.2, 3.3, 5.2], "rev-vdW-DF2": [2.6, 4.8, 6.3], "optB88-vdW": [0.8, 3.9, 5.8], "HSE06-D3(BJ)": [0.0, 2.8, 4.6], "ωB97M-V": [0.0, 3.3, 5.2], "spread": [2.6, 2.0, 1.7]}, "notes_on_the_results": {"doubts": ["The step C₂H₃O₂* + H* → AcOH uses up a cell's 1 remaining acidic H, so by itself it can take at most 1 of its 5 molecules, and only thins the layer.", "The layer is crowded, in that its weakest molecule gains 0.3 eV less than a lone one in r²SCAN+rVV10. Any one molecule's loss can relieve that, so a fast loss may only thin the layer."]}}, "loss_by_H₂O": {"equation": "C₂H₃O₂* + H₂O → AcOH + OH*", "doubts": ["Some of these results are doubtful; see the notes after them."], "reaction_energy_with_the_by_product_in_the_gas_eV": {"r²SCAN+rVV10": 0.1, "rev-vdW-DF2": 0.1, "optB88-vdW": 0.23, "HSE06-D3(BJ)": 0.15, "ωB97M-V": 0.18, "spread": "0.13 eV (130%)"}, "vibrations": "calculated", "log10_rate_per_molecule_per_second": {"r²SCAN+rVV10": [2.2, 2.0, 1.9], "rev-vdW-DF2": [1.5, 1.4, 1.3], "optB88-vdW": [1.3, 1.3, 1.2], "HSE06-D3(BJ)": [0.7, 0.7, 0.8], "ωB97M-V": [-0.1, 0.1, 0.3], "spread": [2.3, 1.9, 1.6]}, "notes_on_the_results": {"doubts": ["One of its bonds parts where no saddle was located, so its saddle is that of another stage.", "The layer is crowded, in that its weakest molecule gains 0.3 eV less than a lone one in r²SCAN+rVV10. Any one molecule's loss can relieve that, so a fast loss may only thin the layer."]}}}}, "precursor_on_a_full_layer": {"Co(0001)": {"note": "These take the layer as given, though r²SCAN+rVV10 doesn't show it to stay at 250 or 350 °C.", "cell": "1.47 nm², with 182 atoms in the slab and its layer, 2×2 k-points and a cutoff of 540 eV", "whole_molecule": {"held_by": "no bond or hydrogen bond, going by distances", "shortest_distances_Å": {"its Hf to an inhibitor's H": 3.24}, "height_of_its_Hf_above_the_undisturbed_layer's_highest_heavy_atom_Å": 3.5, "bader_charge_of_the_bound_molecule_e": -0.04, "binding_energy_eV": {"r²SCAN+rVV10": -0.36, "rev-vdW-DF2": -0.29, "optB88-vdW": -0.45, "spread": "0.16 eV (44%)"}, "vibrations": "estimated", "desorption": {"log10_rate_constant_per_second": {"r²SCAN+rVV10": ["at once", "at once", "at once"], "rev-vdW-DF2": ["at once", "at once", "at once"], "optB88-vdW": [12.4, "at once", "at once"]}}}}, "SiO₂": {"note": "These take the layer as given, though r²SCAN+rVV10 doesn't show it to stay at 150 or 250 or 350 °C.", "cell": "1.45 nm², with 126 atoms in the slab and its layer, 1×1 k-points and a cutoff of 540 eV", "whole_molecule": {"held_by": "bonding of its Hf to an inhibitor's O", "shortest_distances_Å": {"its Hf to an inhibitor's O": 2.26}, "height_of_its_Hf_above_the_undisturbed_layer's_highest_heavy_atom_Å": -0.5, "bader_charge_of_the_bound_molecule_e": -0.06, "binding_energy_eV": {"r²SCAN+rVV10": -1.36, "rev-vdW-DF2": -1.12, "optB88-vdW": -1.37, "HSE06-D3(BJ)": -1.37, "ωB97M-V": -1.45, "spread": "0.33 eV (24%)"}, "vibrations": "estimated", "desorption": {"log10_prefactor_per_second_at_250_C": 17.8, "log10_rate_constant_per_second": {"r²SCAN+rVV10": [1.6, 4.7, 6.8], "rev-vdW-DF2": [4.5, 7.1, 8.8], "optB88-vdW": [1.6, 4.7, 6.8], "HSE06-D3(BJ)": [1.5, 4.6, 6.7], "ωB97M-V": [0.6, 3.9, 6.1], "spread": [3.9, 3.2, 2.7]}}}, "fastest_reaction_by_r²SCAN+rVV10_at_250_C": {"equation": "O–H* + HfCl₄ → O–HfCl₃* + HCl", "sort": "exchange of its Cl with the face's O–H", "lengths_at_its_top_Å": {"O–H, parting": 1.53, "H–Cl, forming": 1.38, "Hf–O, forming": 2.15}, "reaction_energy_with_the_by_product_in_the_gas_eV": {"r²SCAN+rVV10": -0.24, "rev-vdW-DF2": -0.1, "optB88-vdW": -0.3, "HSE06-D3(BJ)": -0.29, "ωB97M-V": -0.39, "spread": "0.29 eV (121%)"}, "vibrations": "calculated and from the clean face and estimated", "log10_prefactor_per_second_at_250_C": 13.1, "notes_on_the_results": {"doubts": ["In DFT its products didn't keep the equation's bonds while they lay together on the surface, so only their energy apart is given."]}}, "other_reactions": [{"equation": "[C₂H₃O₂]* + HfCl₄ → Cl* + [C₂H₃O₂]HfCl₃, where the inhibitor's group is in square brackets", "doubts": ["Some of these results are doubtful; see the notes after them."], "r²SCAN+rVV10": {"reaction_energy_with_the_by_product_in_the_gas_eV": 0.09}, "notes_on_the_results": {"doubts": ["Its saddle wasn't followed down to the reactants and the products.", "Its saddle is so flat that the precursor's and the reacting atoms' vibrations show no unstable mode, so it may be only a shoulder.", "In the learned potential its products didn't keep the equation's bonds while they lay together on the surface, so only their energy apart is given.", "Other bonds changed too, or an inhibitor was pushed up, and the energies include that."]}}]}}, "precursor_on_a_layer_with_one_molecule_missing": {"Co(0001)": {"note": "These take the layer as given, though r²SCAN+rVV10 doesn't show it to stay at 250 or 350 °C.", "cell": "1.47 nm², with 175 atoms in the slab and its layer, 2×2 k-points and a cutoff of 540 eV", "doubts": ["Some of these results are doubtful; see the notes after them."], "not_searched": ["The products of scission of its Hf–Cl bond didn't keep their bonds as DFT relaxed them."], "whole_molecule": {"held_by": "bonding of its Hf to an inhibitor's O and bonding of its Cl to the face's Co", "shortest_distances_Å": {"its Cl to the face's Co": 2.43, "its Hf to an inhibitor's O": 2.01}, "height_of_its_Hf_above_the_undisturbed_layer's_highest_heavy_atom_Å": -0.2, "bader_charge_of_the_bound_molecule_e": -0.05, "binding_energy_eV": {"r²SCAN+rVV10": -2.28, "rev-vdW-DF2": -2.18, "optB88-vdW": -2.4, "spread": "0.22 eV (10%)"}, "vibrations": "estimated", "desorption": {"log10_prefactor_per_second_at_250_C": 17.5, "log10_rate_constant_per_second": {"r²SCAN+rVV10": [-9.0, -3.9, -0.5], "rev-vdW-DF2": [-7.7, -2.9, 0.4], "optB88-vdW": [-10.3, -5.0, -1.4], "spread": [2.6, 2.1, 1.8]}}}, "notes_on_the_results": {"doubts": ["The search moved inhibitors by up to 2.3 Å across the face, and the energies include that. No barrier to those moves was calculated, so the layer may block more than this shows."]}}, "SiO₂": {"note": "These take the layer as given, though r²SCAN+rVV10 doesn't show it to stay at 150 or 250 or 350 °C.", "cell": "1.45 nm², with 121 atoms in the slab and its layer, 1×1 k-points and a cutoff of 540 eV", "whole_molecule": {"held_by": "bonding of its Hf to an inhibitor's O", "shortest_distances_Å": {"its Hf to an inhibitor's O": 2.29}, "height_of_its_Hf_above_the_undisturbed_layer's_highest_heavy_atom_Å": -0.5, "bader_charge_of_the_bound_molecule_e": -0.04, "binding_energy_eV": {"r²SCAN+rVV10": -1.27, "rev-vdW-DF2": -1.01, "optB88-vdW": -1.25, "HSE06-D3(BJ)": -1.24, "ωB97M-V": -1.35, "spread": "0.34 eV (27%)"}, "vibrations": "estimated", "desorption": {"log10_prefactor_per_second_at_250_C": 17.7, "log10_rate_constant_per_second": {"r²SCAN+rVV10": [2.7, 5.5, 7.5], "rev-vdW-DF2": [5.7, 8.0, 9.6], "optB88-vdW": [2.9, 5.7, 7.6], "HSE06-D3(BJ)": [3.0, 5.8, 7.7], "ωB97M-V": [1.7, 4.8, 6.8], "spread": [4.0, 3.2, 2.8]}}}, "fastest_reaction_by_r²SCAN+rVV10_at_250_C": {"equation": "O–H* + HfCl₄ → O–HfCl₃* + HCl", "sort": "exchange of its Cl with the face's O–H", "lengths_at_its_top_Å": {"O–H, parting": 1.53, "H–Cl, forming": 1.36, "Hf–O, forming": 2.08}, "reaction_energy_with_the_by_product_in_the_gas_eV": {"rev-vdW-DF2": -0.32, "optB88-vdW": -0.49, "HSE06-D3(BJ)": -0.51, "ωB97M-V": -0.57}, "desorption_barrier_of_the_by_product_eV": {"rev-vdW-DF2": 0.23, "optB88-vdW": 0.32}, "vibrations": "calculated and from the clean face and estimated", "log10_prefactor_per_second_at_250_C": 13.1}, "other_reactions": [{"equation": "[C₂H₃O₂]* + HfCl₄ → Cl* + [C₂H₃O₂]HfCl₃, where the inhibitor's group is in square brackets", "r²SCAN+rVV10": {"reaction_energy_with_the_by_product_in_the_gas_eV": 0.06}}]}}, "comparison": {"about": "These are calculated steps on ideal slabs, and no forecast of whether or where a film grows, even where the methods agree. A rule that we built on such steps called 22 of 50 published cases of selective deposition rightly (44%), where always saying “no selectivity” gets 25. What follows comes from the same states as the rates above. The precursor's uptake is how often an empty site gains it for at least a second. Where the bound molecule stays that long, every collision is assumed to count, less any that a calculated saddle before that state turns back. Otherwise it's the collisions times the chance of its likeliest reaction that leaves its central atom there. It has a range where a product can fall back or carry that atom off, or where the whole molecule, if it ignored its neighbours, would fill most sites but leaves within a second, as the further step that uses that state up takes a second or no time. Where r²SCAN+rVV10 has a by-product leave within that second, its calculated exit is the further step, and gives no range. By our own criterion the inhibitor stays where a lone molecule takes the layer's form within 100 s at 100 Pa, and then can't return to the gas within a second. A form that loses an H to a metal, or an acidic one to a bare metallic nitride's N or a metal's adsorbed O (whose hop to the metal is assumed), stays instead unless it's over 0.2 eV uphill in free energy, with that H adsorbed or gone as H₂ at 0.1 Pa, and always where we lack the H's energy. The layer is then taken to be complete, unless heat removes one of its molecules, or takes one over the top of a scission on a metal (other than a β hydrogen's), within a second, which may only thin it, and the precursor then has no rate. Nor has it where a form that wouldn't last crosses such a top, or loses one of two fragments other than H, sooner than it returns to the gas. Otherwise, where no form stays the surface is taken to be clean, though a few molecules may still break there, and where only another form does, whose layer wasn't calculated, the precursor has no rate. A layer is full by our own cut-off on what a further molecule gains, and a missing molecule's site is as it was before the inhibitor came. Further bonds, cross-links and reactions of a molecule's leftover ligands are left out, and only a few sorts of loss were searched. A form that has given off a by-product is assumed not to return, though on a hydroxylated oxide it might, by taking a neighbouring OH's proton.", "the_inhibitor's_fate": {"Co(0001)": {"note": "These leave out a possible way of decomposing, which wasn't searched.", "r²SCAN+rVV10": ["stays", "thins or decomposes", "thins or decomposes"], "rev-vdW-DF2": ["may decompose", "thins or decomposes", "thins or decomposes"], "optB88-vdW": ["may decompose", "thins or decomposes", "thins or decomposes"]}, "SiO₂": {"r²SCAN+rVV10": ["is thinned by heat", "is thinned by heat", "is thinned by heat"], "rev-vdW-DF2": ["is thinned by heat", "is thinned by heat", "is thinned by heat"], "optB88-vdW": ["is thinned by heat", "is thinned by heat", "is thinned by heat"], "HSE06-D3(BJ)": ["stays", "is thinned by heat", "is thinned by heat"], "ωB97M-V": ["is thinned by heat", "is thinned by heat", "is thinned by heat"]}}, "log10_of_the_precursor's_uptake_on_Co(0001)_over_that_on_SiO₂": {"without the inhibitor": {"r²SCAN+rVV10": [0.0, 0.0, 0.0], "rev-vdW-DF2": [0.1, 0.4, "-1.3 to 1.0"], "optB88-vdW": [0.0, 0.0, "-2.0 to 0.1"], "spread": [0.1, 0.4, 2.0]}}, "at_250_C": {"the inhibitor": "By r²SCAN+rVV10, on Co(0001) the inhibitor thins or decomposes, and on SiO₂ it is thinned by heat. On Co(0001) heat breaks up a better-held molecule of the layer in very roughly 10^-2 s (C₂H₃O₂* → C₂H₃O* + O*, +1.1 eV), though its fragments may rejoin. What that leaves can differ from the calculated gap. On Co(0001) H₂O removes a better-held molecule of the layer in very roughly 10^-2 s (C₂H₃O₂* + H₂O → AcOH + OH*, +0.4 eV). What that leaves can differ from the calculated gap. On SiO₂ heat removes a better-held molecule of the layer in about 10^-3 s (C₂H₃O₂* + H* → AcOH, +1.6 eV), but that uses up the acidic H, and so only thins it. What that leaves can differ from the calculated gap. On SiO₂ H₂O removes a better-held molecule of the layer in very roughly 10^-2 s (C₂H₃O₂* + H₂O → AcOH + OH*, +0.1 eV). What that leaves can differ from the calculated gap.", "without the inhibitor": "By r²SCAN+rVV10, on Co(0001) the precursor binds by 2.2 eV and stays, and is assumed to be taken up at every collision, which is an upper limit, as any barrier on its way in is left out. On SiO₂ the precursor is taken up by reacting (O–H* + HfCl₄ → O–HfCl₃* + HCl), at about 10^4 s⁻¹. Its calculated uptake is within tenfold on the two by all 3 methods. It's over 1 s⁻¹ on both by all 3 methods."}}}